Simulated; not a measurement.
{"formula": "Ca2SiO4", "space_group": "Pnma", "property": "point defect", "of": {"defect": "O vacancy", "site": ["O", "8d", 0.1623, 0.5555, 0.297]}, "method": {"name": "r²SCAN supercell at one k-point, searched from several starting structures in PBEsol, corrected for its size, and set against HSE06's band edges, with the energies of the states that are stable or nearly so from a larger supercell of 280 atoms", "program": "VASP 6.6.1, with our DFT code for the band edges and the permittivity, and pydefect 0.10.1 for the correction", "known_error": "Seven anion vacancies' levels were 0.6 eV from measured ones on average; formation energies were 0.5 eV off for Schottky and Frenkel pairs, nearly all in halides, and a like calculation of neutral oxygen vacancies was 0.8 eV off; those tests had no larger supercell."}, "notes": ["The remaining notes are on the crystal's structure and ground state.", "The gap in r²SCAN is typically 20 to 30% too narrow, by our tests."], "caution": "Some of these results are doubtful; see the notes after them.", "values": {"host_band_gap_eV": 5.93, "stable_charges": [2, 1, 0], "further_charges_may_be_stable": true, "transition_levels": [{"charges": "+2/+1", "above_valence_band_eV": 3.23, "below_conduction_band_eV": 2.69}, {"charges": "+1/0", "above_valence_band_eV": 3.25, "below_conduction_band_eV": 2.68}], "formation_energy_with_fermi_level_at_valence_band_top_eV": {"+2": -5.32, "+1": -2.08, "0": 1.16}, "formation_energy_with_fermi_level_in_mid_gap_eV": 0.61, "growth_for_these_energies": {"favours_the_defect": "most", "chemical_potentials_from_elements_at_0_K_eV": {"O": -5.2}, "in_equilibrium_with": ["solid CaO from the Materials Project", "solid CaSi₂ from the Materials Project"]}, "opposite_growth": {"chemical_potentials_from_elements_at_0_K_eV": {"O": -1.1}, "in_equilibrium_with": ["O₂ gas at 1000 K and 1 bar"], "adds_to_formation_energy_eV": 4.09}, "unpaired_electrons": {"+2": 0, "+1": 1, "0": 0}, "capture_of_a_carrier": {"charge_before": 1, "captures": "hole", "zero_phonon_line_eV": 3.23, "relaxation_energy_eV": 2.78, "mean_phonon_energy_meV": 44, "huang_rhys_factor": 63.5, "classical_barrier_to_nonradiative_capture_eV": 0.02, "emission_peak_if_radiative_eV": null, "emission_width_at_300_K_eV": null}}, "structure": {"cell": {"a": 11.206, "b": 6.748, "c": 5.075}, "sites": [["Ca", "4a", 0, 0, 0], ["Ca", "4c", 0.2193, 0.25, 0.4903], ["Si", "4c", 0.4036, 0.25, 0.9272], ["O", "4c", 0.0391, 0.25, 0.7028], ["O", "4c", 0.4073, 0.25, 0.2475], ["O", "8d", 0.1623, 0.5555, 0.297]], "relaxed_in": "r²SCAN", "starting_structure": "a measured one from the Crystallography Open Database"}, "ground_state": {"method": "r²SCAN", "program": "our DFT code", "energy_above_hull_meV_per_atom": 0, "magnetic_order": "none"}, "notes_on_the_results": {"notes": ["Charges from +2 to 0 were calculated, in a supercell of 112 atoms whose images lie 12.2 Å apart. There, at one mean-value k-point, away from Γ, VASP relaxed 16 defect structures with PBEsol, and then, with r²SCAN, the best at each charge that the defect held. A relaxation stops, often at its first step in the second functional, once it is predicted to gain under 4 meV more in the first or 8 meV in the second, and that gain is counted. One that runs out of steps may have up to 50 meV left. The size correction (after Kumagai and Oba) uses a static permittivity of 7.2 to 8.1 by axis. Each of three sites of O had its own search through the charges. The numbers here are for the site O3, on which the defect costs least in r²SCAN, to within 0.1 eV, in mid-gap.", "Aligned by the mean electrostatic potential, HSE06's valence-band top lies 0.79 eV below r²SCAN's, and its conduction-band bottom 0.34 eV above r²SCAN's, whose gap is 4.80 eV with the supercell's settings. Unless it is said below, a deep level stays put while those edges move, so its depth changes by that edge's shift.", "With r²SCAN, VASP also relaxed the states that are stable or nearly so in a larger supercell, of 280 atoms whose images lie 16.6 Å apart, and corrected them likewise. That changed their energies by 0.00 eV at +2, −0.02 eV at +1 and 0.00 eV at 0. The results include those changes, while the structures, the relaxation that follows a capture and any other state's energy are the first cell's. Counting from the valence-band top, the first cell alone gave (+2/0) at 3.24 eV.", "At a charge of +2, one Si atom nearby moves 1.0 Å away from the site, and then has 4 O at 1.60 to 1.76 Å. At a charge of +1, with one unpaired electron and 83% of the atoms' spin on one Si and three O, its nearest Si (at first 1.64 Å away) moves about 0.1 Å outwards. At a charge of 0, its nearest Si (at first 1.64 Å away) moves about 0.15 Å inwards.", "At a charge of +1 the defect can capture a hole from the valence-band top, which frees 3.23 eV. The atoms then move, by 7.5 amu^½ Å in mass-weighted distance, and give 2.78 eV to phonons, so the emission peaks at 0.45 eV. Of that relaxation, 0.44 eV is the correction for the cell's size, mostly for the ions' polarisation beyond it. The motion and its forces are only those within the cell. By the forces that set off that motion, the phonons' mean energy is 44 meV, and so the Huang–Rhys factor is 64. That makes the band 0.82 eV wide at half its height in the cold, and 0.99 eV at 300 K. The two states' parabolas cross 0.02 eV up, which is the classical barrier to capture without light. Any error in HSE06's gap passes into these energies. Stiff modes rule the phonons' mean energy, so the Huang–Rhys factor is a lower bound. By these energies so much of what the capture frees goes to phonons that it would hardly give light, so its peak and width are only for information. The hole is taken from its band's edge, though by this method it first traps itself in this crystal, by 0.75 eV, which would lower the zero-phonon line by as much. In our tests in GaN, this method's emission peaks were 0.15 to 0.9 eV too low.", "No run was made at a negative charge, since the search stops where PBEsol shows no level of the defect's own for more electrons, so such a state isn't ruled out.", "The levels on the other sites are only for information, and are from r²SCAN's energies in the first supercell, counted from HSE06's valence-band top. On O1 it costs 0.48 eV more in mid-gap, and has (+2/+1) at 2.20 eV; (+1/0) at 3.16 eV. On O2 it costs 0.59 eV more in mid-gap, and has (+2/+1) at 1.50 eV; (+1/0) at 2.76 eV. Another site is within 0.1 eV of the cheapest somewhere in the gap, and its donor level may differ from the reported site's by over 0.25 eV, so the real crystal may have both sites' levels.", "O₂ is taken as no richer than at 1000 K and 1 bar, and all else is at 0 K. With the Fermi level less than 2.66 eV above the valence-band top its energy is below zero, so it would form until it had pushed the Fermi level back.", "The charge +1 is stable by only 0.01 eV, which is within this method's error, so it may not be stable at all. Only the nearest neighbours are listed, so longer bonds may be left out. An element's sites are numbered in the order in which the structure lists them. HSE06 often makes so wide a gap too narrow, by a few tenths of an eV or, in the widest, by over 2 eV, so levels may lie further from one edge or both than is given, and one just inside the true gap may be missed. The edges' error also passes into the formation energies of charged states, and of those with a shallow or localised carrier."]}, "run_times": {"this_property": ["Our DFT code, r²SCAN single point (28 atoms, 24 k-points): 14 s on 4 vCPUs (AMD EPYC).", "Our DFT code, HSE06 single point with band energies (28 atoms, 18 k-points, bands at 8 k-points): 2.5 min on 16 vCPUs (AMD EPYC).", "Our DFT code, r²SCAN single point with band energies (28 atoms, 64 k-points, bands at 4 k-points): 24 s on 4 vCPUs (AMD EPYC).", "Our DFT code, r²SCAN DFPT Γ-point phonons, permittivity and Born charges with their ground state (28 atoms, 24 k-points, further k-points of its own for the field's response): 63 s on 16 vCPUs (AMD EPYC).", "pydefect, finite-size charge corrections, 22 runs: 2 to 4 s each on 4 vCPUs, summing to 64 s.", "Its runs, timed or not, include those on the perfect crystal, and any on an element, but not those behind its hull of competing phases."]}}